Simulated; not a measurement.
{"formula": "Ba3Ag2Al4", "space_group": "C2/m", "property": "orbital make-up of the electronic states", "method": {"name": "r²SCAN, with Löwdin's projections of the states", "program": "our DFT code", "known_error": "In our tests on 61 crystals, our DFT code and VASP agreed within 0.05 eV on a centre and 1 point on a share nine times in ten, but another choice of orbitals often changes a share by 10 to 60% of itself, and typically moves a centre by 0.1 eV, or by 0.3 for an early metal's d and 0.7 for a metal's p."}, "notes": ["Our DFT code projects the states on free atoms' orbitals, made orthogonal by Löwdin's method, and our own script averages over energy, so counts and shares are approximate.", "A shell's centre is the mean energy of the middle 80% of its filled states, over all its element's atoms, and its marks are the means around their 10% and 90% points. Its count includes its share of the bonds, so a formally empty shell has one too.", "Energies are from the Fermi level, and states are counted down to −12 eV, or −17 for Ba 5p and Al 3p. A shell may have gaps between its marks, so its centre is a mean and needn't be a level. Weight in a distant band can pull a mark far out, and the centre too.", "Densities of states are of both spins, and are converged to about 5%, except beside narrow peaks and in dips. Those at the Fermi level are averaged over about 0.1 eV, so beside a steep edge they take in its tail.", "The rest of the states lies in shells that aren't named, such as most elements' outer s, or in no orbital, as between the atoms. Most metals' empty p shells aren't projected on, so their neighbours' counts and shares take in part of that weight.", "The empty d shell of Ba is projected on for the shares, and not for the counts.", "The d shell of Ba is wide enough to take in part of the neighbours' states, so its weight at the Fermi level can be too high.", "These states are calculated without spin–orbit coupling, which would split Ba 5p."], "structure": {"cell": {"a": 12.379, "b": 4.555, "c": 10.838, "beta": 117.71}, "sites": [["Ba", "2a", 0, 0, 0], ["Ba", "4i", 0.4348, 0, 0.3067], ["Ag", "4i", 0.2823, 0, 0.7055], ["Al", "4i", 0.2033, 0, 0.4289], ["Al", "4i", 0.2615, 0, 0.9428]], "relaxed_in": "r²SCAN", "starting_structure": "a calculated one from the Alexandria database"}, "values": {"filled_shells": {"Ba 5p": {"electrons_per_atom": 6.0, "centre_eV": -13.97, "lower_mark_eV": -14.3, "upper_mark_eV": -13.8}, "Ag 4d": {"electrons_per_atom": 9.8, "centre_eV": -5.06, "lower_mark_eV": -5.6, "upper_mark_eV": -4.5}, "Al 3p": {"electrons_per_atom": 2.8, "centre_eV": -1.87, "lower_mark_eV": -5.9, "upper_mark_eV": -0.3}}, "states_at_the_fermi_level_per_eV_per_atom": 0.65, "mean_states_per_eV_per_atom_in_ranges_from_the_fermi_level": {"−1.5 to 0 eV": 0.62, "−0.3 to 0 eV": 0.6, "0 to 0.3 eV": 0.6, "0 to 1.5 eV": 0.52}, "shares_at_the_fermi_level_percent": {"Al 3p": 47, "Ba 5d": 39, "Ag 4d": 2, "the rest": 12}, "states_at_the_fermi_level_per_eV_per_atom_of_its_element": {"Ba 5d": 0.76, "Ag 4d": 0.063, "Al 3p": 0.69}}, "ground_state": {"method": "r²SCAN", "program": "our DFT code", "energy_above_hull_meV_per_atom": 64, "magnetic_order": "none"}, "notes_on_the_results": {"notes": ["Within 1.5 eV of the Fermi level the density of states, per eV and atom and averaged over about 0.1 eV, is highest (0.82) at −0.55 eV. It stays above half of that from −1.53 to +1.33 eV, which reaches beyond those 1.5 eV. Within 1.5 eV of the Fermi level it is lowest (0.38) at +1.45 eV."]}, "run_times": {"this_property": ["Our DFT code, r²SCAN single point with density of states, 2 runs (9 atoms, 9×9×9 k-mesh, 16×16×16 k-mesh for the density of states): 84 to 90 s each on 16 vCPUs (AMD EPYC).", "Of these, the runs added for the analysis of the shells (methods run: r²SCAN) used 22 vCPU-minutes.", "Of these, the runs added for the analysis of the Fermi level (methods run: r²SCAN) used 24 vCPU-minutes.", "A calculation may also rest on runs that weren't added for it."]}}